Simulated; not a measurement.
{"formula": "FeGa3", "space_group": "P4_2/mnm", "property": "surface energy and band edges", "of": {"face": "(0 0 1)", "terminations": ["Ga, with Ga at 0.18 Å beneath it as cut", "FeGa, with Ga at 1.54 Å beneath it as cut"]}, "method": {"name": "r²SCAN on a slab", "program": "dft"}, "notes": ["The cut breaks 23.5 Ga–Ga (2.80 to 3.07 Å) and 15.7 Fe–Ga (2.37 to 2.47 Å) bonds per nm², for the two new faces together.", "The slab's two sides differ, so its energy and stress are their means, and any pair of numbers is in the order of the terminations.", "The slab is bare and stoichiometric. A learned potential (PET-OMat) chose its cut.", "The remaining notes are on the crystal's structure and ground state.", "In an intermetallic compound, boride, carbide or silicide of a transition metal, the gap in r²SCAN can be too wide as well as too narrow."], "caution": "Some of these results are doubtful; see the notes after them.", "structure": {"cell": {"a": 6.185, "c": 6.495}, "sites": [["Fe", "4f", 0.157, 0.157, 0], ["Ga", "4c", 0, 0.5, 0], ["Ga", "8j", 0.3447, 0.3447, 0.2637]], "relaxed_in": "r²SCAN", "starting_structure": "a measured one from the Crystallography Open Database", "slab": {"atoms": 48, "thickness_A": 19.5, "surface_cell": {"a": 6.19, "b": 6.19, "gamma": 90.0}}}, "values": {"mean_surface_energy_J_per_m2": null, "ionisation_energy_eV": null, "electron_affinity_eV": null}, "ground_state": {"method": "r²SCAN", "program": "dft", "energy_above_hull_meV_per_atom": 0, "magnetic_order": "none"}, "notes_on_the_results": {"notes": ["As cut, the slab has an electric field inside, from a polar cut or from charge that passes between its sides, and it wasn't relaxed. Another termination of this face needn't have one. Such a field tilts a slab's levels, and makes its energy depend on its thickness. So its figures are unreliable, and none is given as a value."], "on_the_method": {"known_error": "None applies, since it gives no value."}}, "run_times": {"this_property": ["The learned potential PET-OMat, first guess at the structure, which DFT may not use (16 atoms): 9 s on 4 vCPUs (Intel Xeon).", "The learned potential PET-OMat, screening and relaxations of candidate slabs, 3 runs (at most 128 atoms): from 57 s (1 face) to 10 min (13 faces) on 16 vCPUs, summing to 13 min.", "r²SCAN single point, 26 runs: from 24 s (32 atoms, 90 k-points) to 71 min (96 atoms, 49 k-points, cell with vacuum) on 16 vCPUs, summing to 5.0 h.", "r²SCAN single point, 2 runs (16 atoms): 10 s (150 k-points) and 42 s (160 k-points) on 4 vCPUs (AMD EPYC).", "r²SCAN single point, 4 runs (cell with vacuum): from 14 min (96 atoms, 45 k-points) to 2.3 h (160 atoms, 28 k-points) on 32 vCPUs (AMD EPYC), summing to 3.4 h.", "r²SCAN relaxation in a fixed cell, 14 runs (cell with vacuum): from 13 min (48 atoms, 25 k-points, 6 steps) to 1.9 h (96 atoms, 18 k-points, 6 steps) on 16 vCPUs, summing to 9.0 h.", "r²SCAN relaxation in a fixed cell (160 atoms, 15 k-points, cell with vacuum, 6 steps): 64 min on 32 vCPUs (AMD EPYC).", "HSE06 single point with band energies (16 atoms, 54 k-points, bands at 3 k-points): 81 s on 16 vCPUs (AMD EPYC).", "r²SCAN single point with band energies, 2 runs (16 atoms, bands at 1 k-point): 8 s (54 k-points) and 11 s (5×5×5 k-mesh) on 4 vCPUs (AMD EPYC).", "r²SCAN single point with band energies (160 atoms, 28 k-points, bands at 14 k-points, cell with vacuum): 2.4 h on 32 vCPUs (AMD EPYC).", "HSE06 single point (48 atoms, 9 k-points, cell with vacuum): 2.0 h on 16 vCPUs (AMD EPYC).", "HSE06 single point, 3 runs (64 atoms, cell with vacuum): from 90 min (9 k-points) to 2.8 h (8 k-points) on 32 vCPUs (AMD EPYC), summing to 6.8 h.", "HSE06 single point, with its SCF unconverged (64 atoms, 8 k-points, cell with vacuum): 26 min on 32 vCPUs (AMD EPYC).", "Together these used 712 vCPU-hours.", "These runs were for 6 cuts of its faces together."]}}